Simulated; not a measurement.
{"formula": "Sc2TiNi3", "space_group": "Immm", "property": "optical response and colour of a metal", "method": {"name": "r²SCAN", "program": "dft", "known_error": "In our tests on 21 metals, its reflectance near 633 nm missed the measured one by 4 percentage points in the median, but by 19 to 28 in copper, TiN and AuAl₂, and in an earlier test by 38 in VN."}, "notes": ["The spectrum is that of independent particles, without local fields or spin–orbit coupling. The free electrons' damping isn't calculated, but taken as 0.1 eV. The transitions between bands are smeared by 0.1 eV, and their lifetimes, which would smooth peaks and dips, are left out.", "A reflectance is a flat surface's at normal incidence, and the colour is that of its mirror reflection in daylight. They and ε are means over polarisations. The film is free-standing and has that mean ε, and the sunlight is AM1.5G. The sphere is far smaller than the wavelength, and a value for a range is a mean over photon energy. The dip is the lowest clear local minimum from 390 to 750 nm, and its place is only rough.", "The lowest plasmon is taken as the first energy at which ε₁ rises through zero with an ε₂ under 2, or under 5 if that zero is sharp. The strongest peak of energy loss can lie far higher. Over 8 eV ε₁ often grazes zero, so the plasmon can be many eV wide, and another zero could have counted. Its energy hasn't been tested against measurement."], "caution": "The crystal's structure or ground state is in some doubt; see the notes after the results.", "structure": {"cell": {"a": 3.17, "b": 4.11, "c": 14.018}, "sites": [["Sc", "4i", 0, 0, 0.3277], ["Ti", "2b", 0, 0.5, 0.5], ["Ni", "2d", 0.5, 0, 0.5], ["Ni", "4i", 0, 0, 0.1302]], "relaxed_in": "r²SCAN", "starting_structure": "a guess, made by putting other elements into another crystal's structure, and relaxing or resizing it with learned potentials"}, "values": {"unscreened_plasma_energy_of_free_electrons_eV": 3.68, "least_unscreened_plasma_energy_over_polarisations_eV": 1.98, "polarisation_of_plasmon_and_onset": "along a", "lowest_plasmon_eV": 13.75, "interband_onset_eV": null, "reflectance_percent": {"450 nm": 46, "550 nm": 47, "633 nm": 52, "650 nm": 52}, "permittivity_at_633_nm": {"ε1": 0.07, "ε2": 18}, "dip_in_reflectance": {"wavelength_nm": 520, "reflectance_percent": 46}, "interband_ε2": {"0.5 eV": 52, "0.75 eV": 37, "1 eV": 34, "1.25 eV": 34, "1.5 eV": 26, "2 eV": 18, "3 eV": 18, "5 eV": 7.5}, "colour_CIELAB": {"L*": 75, "a*": 4, "b*": 1, "C*": 4}, "sunlight_absorbed_by_an_opaque_piece_percent": 43, "daylight_through_a_10_nm_film_percent": 28, "width_of_hyperbolic_range_eV": 0.0, "absorption_of_a_small_sphere_in_water_um2_per_um3": {"400 to 700 nm": 14, "700 to 1350 nm": 5.1}, "mean_interband_ε2_from_800_to_2500_nm": 35}, "ground_state": {"method": "r²SCAN", "program": "dft", "energy_above_hull_meV_per_atom": 0, "magnetic_order": "none"}, "notes_on_the_results": {"notes": ["The free electrons' plasma energy is 3.68 eV (4.8 along a, 3.7 along b and 2.0 along c). The plasmon is given for light polarised along a, where the crystal conducts best. That polarisation's ε₁ first rises through zero at 2.12 eV, but with an ε₂ of 14 that is too damped to count as a plasmon. The lowest zero that is sharp, or has little loss, is the plasmon at 13.75 eV.", "For light polarised along a, the ε₂ of the transitions between bands is already over 1 at 0.3 eV, the lowest energy that is looked at, so no onset is given. A clear window, in which it stays under 1 just above the plasmon, is looked for only where the plasmon lies under 5 eV.", "At 633 nm, by axis, ε is −0.83 + 16i along a, −1.5 + 17i along b and 2.5 + 22i along c. Depending on the polarisation, it reflects 51% along a, 53% along b and 53% along c, a contrast of 2 points.", "The absorption of a small sphere of it in water has no strong, clear peak between 0.5 and 5 eV, but rises to 66 μm² per μm³ by 5 eV. The sphere's plasmon needs ε₁ near −3.5 and a small ε₂.", "From 0.3 eV, the lowest energy that is looked at, to 1.50 eV, ε₁ is negative for one polarisation and positive for another, and that is the widest of several such stretches. But to count as hyperbolic it has to be larger in size than ε₂ in both, and no such range is 0.05 eV wide. Within that stretch it comes nearest at 1.18 eV, where ε is −15 + 41i along a, 4.5 + 31i along b and 13 + 36i along c.", "The remaining notes are on the crystal's structure and ground state.", "Learned potentials relaxed some other structures of this formula and put them higher, and DFT didn't calculate them, so one may still be lower."]}, "run_times": {"this_property": ["r²SCAN single point with independent-particle optics (6 atoms, 640 k-points, 320-point k-mesh for the optics, 105 bands, k·p interpolation between the k-points): 75 s on 4 vCPUs (AMD EPYC)."]}}